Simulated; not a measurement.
{"formula": "MgNbZnIn", "space_group": "Pmmm", "property": "relaxed structure and formation energy", "method": {"name": "r²SCAN", "program": "dft", "known_error": "On alloys and other crystals with few anions or none in our tests, it missed measured formation enthalpies by 0.05 eV per atom and volumes by 1.5% on average. Its competing phases and elements may have used any of our builds. Put on one zero, their energies agreed within 0.13 meV per atom in nine of ten, but about one magnetic run in fifty ended in another state."}, "notes": ["A learned potential took the relaxation's first steps, and DFT finished it. No distortion of lower symmetry was looked for, except any that an order of spins or orbitals brings, so the crystal may be unstable against one.", "The hull is built from a list of measured and predicted phases of these elements, in the same method. Most of those were relaxed by a learned potential and then loosely by DFT, which in a few left the potential's cell as it was.", "In our tests the cohesive energies of 22 transition metals missed by 0.4 eV per atom on average, and a compound carries its elements' errors in proportion.", "The states at the Fermi level are averaged over about 0.1 eV.", "Our list of phases has no other structure of this formula, so none was compared."], "structure": {"cell": {"a": 4.084, "b": 4.179, "c": 4.209}, "sites": [["Mg", "1a", 0, 0, 0], ["Nb", "1g", 0, 0.5, 0.5], ["Zn", "1f", 0.5, 0.5, 0], ["In", "1d", 0.5, 0, 0.5]], "relaxed_in": "r²SCAN", "before_relaxation": {"source": "a calculated one from the Alexandria database", "space_group": "Pmmm", "cell": {"a": 4.115, "b": 4.203, "c": 4.244}, "sites": [["Mg", "1a", 0, 0, 0], ["Nb", "1g", 0, 0.5, 0.5], ["Zn", "1f", 0.5, 0.5, 0], ["In", "1d", 0.5, 0, 0.5]]}}, "values": {"formation_energy_eV_per_atom": -0.095, "energy_above_hull_meV_per_atom": 71, "cohesive_energy_eV_per_atom": 3.1, "band_gap_eV": 0.0, "states_at_fermi_level_per_eV_per_atom": 0.3, "unenhanced_sommerfeld_coefficient_mJ_per_K2_per_mol_of_atoms": 0.7, "density_g_per_cm3": 6.88, "volume_Å3_per_atom": 17.96, "magnetic_order": "none", "dimensions_of_bonding": 3, "is_polar": false, "nearest_neighbours_Å": {"Mg–Zn": 2.92, "Nb–In": 2.92}, "neighbours": {"Mg": "4 Zn at 2.92 Å, 4 In at 2.93 Å and 4 Nb at 2.97 Å [cuboctahedron]", "Nb": "4 In at 2.92 Å, 4 Zn at 2.93 Å and 4 Mg at 2.97 Å [cuboctahedron]", "Zn": "4 Mg at 2.92 Å, 4 Nb at 2.93 Å and 4 In at 2.97 Å [cuboctahedron]", "In": "4 Nb at 2.92 Å, 4 Mg at 2.93 Å and 4 Zn at 2.97 Å [cuboctahedron]"}, "lowest_mixture_of_other_formulas": [{"formula": "Nb6Zn7", "space_group": "R-3m", "share_of_atoms": 0.39, "formation_energy_eV_per_atom": -0.204, "structure_is_from": "the Materials Project"}, {"formula": "Mg2In", "space_group": "P-62m", "share_of_atoms": 0.375, "formation_energy_eV_per_atom": -0.13, "structure_is_from": "the Materials Project"}, {"formula": "Nb2In5", "space_group": "P4/mbm", "share_of_atoms": 0.175, "formation_energy_eV_per_atom": -0.135, "structure_is_by_analogy": true}, {"formula": "NbZn2", "space_group": "P6_3/mmc", "share_of_atoms": 0.06, "formation_energy_eV_per_atom": -0.232, "structure_is_from": "the Materials Project"}], "energy_above_that_mixture_meV_per_atom": 71}, "notes_on_the_results": {"notes": ["The formation energy is relative to hcp Mg, bcc Nb, hcp Zn and tetragonal In.", "No lower state came from starting with parallel or opposed spins. The first, coarse run had moments, which died in the relaxation."]}, "run_times": {"relaxation_and_ground_state": ["The learned potential PET-MAD, first guess at the structure, which DFT may not use (4 atoms): 12 s on 4 vCPUs (AMD EPYC).", "r²SCAN single point, 9 runs: from 6 s (4 atoms, 432 k-points, spin-polarised, light settings) to 9 s (8 atoms, 216 k-points, spin-polarised, light settings) on 4 vCPUs, summing to 68 s.", "r²SCAN relaxation, 3 runs (4 atoms): from 12 s (2,904 k-points, 5 steps) to 14 s (500 k-points, spin-polarised, 6 steps) on 16 vCPUs, summing to 39 s.", "r²SCAN single point with band energies (4 atoms, 588 k-points, bands at 462 k-points): 9 s on 4 vCPUs (AMD EPYC).", "Together these used 16 vCPU-minutes."]}}